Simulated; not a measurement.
{"formula": "BiCuCr2O8", "space_group": "I-4m2", "property": "Bader charges", "method": {"name": "r²SCAN+U (U = 3 eV on Cu and 1 eV on Cr), with Bader's analysis of the density", "program": "our DFT code", "known_error": "In our tests on over 100 crystals, our DFT code's and VASP's mean charges of an element differed by 0.01 e in the median, and by about 0.3 e at most, in perchlorates, where our DFT code's match a calculation with all the electrons."}, "notes": ["Sites are numbered by element in the order of the structure's list, and are given only where an element's atoms differ by 0.05 e or more.", "A Bader charge is not an oxidation state: in a salt it's usually smaller, and in an alloy it also counts how the atoms share the space.", "Our own script averages the atoms' charges, and gives any maximum of the density on a bond between two like atoms of a non-metal or metalloid to those atoms.", "The values leave out spin–orbit coupling.", "The remaining notes are on the crystal's structure and ground state.", "In our tests on oxides, the gap in r²SCAN with a U missed measured ones by 0.5 eV on average, and was about as often too wide as too narrow."], "values": {"mean_charges_e": {"Bi": 2.21, "Cu": 0.93, "Cr": 2.19, "O": -0.94}, "charges_of_unlike_sites_e": {"Cr1": 2.16, "Cr2": 2.22}, "mean_basin_volumes_Å3": {"Bi": 15.6, "Cu": 11.7, "Cr": 7.1, "O": 14.5}}, "structure": {"cell": {"a": 7.062, "c": 6.327}, "sites": [["Bi", "2a", 0, 0, 0], ["Cu", "2c", 0, 0.5, 0.25], ["Cr", "2b", 0, 0, 0.5], ["Cr", "2d", 0, 0.5, 0.75], ["O", "8i", 0.1855, 0, 0.6613], ["O", "8i", 0.3155, 0, 0.0937]], "relaxed_in": "r²SCAN+U (U = 3 eV on Cu and 1 eV on Cr)", "starting_structure": "a calculated one from the Alexandria database"}, "ground_state": {"method": "r²SCAN+U", "program": "our DFT code", "energy_above_hull_meV_per_atom": 85, "magnetic_order": "none"}, "run_times": {"this_property": ["Our DFT code, r²SCAN+U single point with Bader charges (12 atoms, 256 k-points): 29 s on 4 vCPUs (Intel Xeon)."]}}